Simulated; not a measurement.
{"formula": "La2Pd3AuSn2", "space_group": "P3m1", "property": "surface energy and work function", "of": {"face": "(1 0 -1 1)", "terminations": ["Sn, with La at 0.29 Å beneath it as cut", "La, with Pd at 0.60 Å beneath it as cut"]}, "method": {"name": "r²SCAN on a slab", "program": "dft", "known_error": "In our r²SCAN tests, work functions were 0.2 eV too low on average and up to 0.7 (37 faces of 16 crystals), and five elements' mean surface energies within 21% of measurement; compounds' are untested."}, "notes": ["The surface stress is rough: in our test on one face of a metal, it went from 0.8 to 1.9 N/m with the mesh and the thickness.", "The slab's two sides differ, so its energy and stress are their means, and any pair of numbers is in the order of the terminations.", "The slab is bare and stoichiometric. A learned potential (PET-OMat) chose its cut and starting positions, from which r²SCAN relaxed it, with its middle held. A reconstruction may have been missed, and no other thickness was tried.", "The values leave out spin–orbit coupling."], "caution": "Some of these results are doubtful; see the notes after them.", "values": {"mean_surface_energy_J_per_m2": 1.12, "work_function_eV": [3.59, 2.83], "mean_tensile_surface_stress_averaged_over_directions_N_per_m": 1.2, "outer_atoms_move_out_from_slab_middle_A": [{"Sn": -0.06}, {"La": -0.31}]}, "structure": {"cell": {"a": 4.704, "c": 9.442}, "sites": [["La", "1a", 0, 0, 0], ["La", "1b", "1/3", "2/3", 0.4977], ["Pd", "1a", 0, 0, 0.3142], ["Pd", "1a", 0, 0, 0.6719], ["Pd", "1b", "1/3", "2/3", 0.1729], ["Au", "1b", "1/3", "2/3", 0.843], ["Sn", "1c", "2/3", "1/3", 0.255], ["Sn", "1c", "2/3", "1/3", 0.7223]], "relaxed_in": "r²SCAN", "starting_structure": "a calculated one from the Open Quantum Materials Database", "slab": {"atoms": 24, "thickness_A": 11.2, "surface_cell": {"a": 4.7, "b": 10.55, "gamma": 77.1}}}, "ground_state": {"method": "r²SCAN", "program": "dft", "energy_above_hull_meV_per_atom": 44, "magnetic_order": "none"}, "notes_on_the_results": {"notes": ["Relaxing moves Au atoms by up to 1.1 Å, so the values are of a face that has rearranged, and may no longer end as it was cut.", "The cut breaks 10.3 La–Sn (3.45 to 3.63 Å), 8.3 La–Pd (3.10 to 3.22 Å), 8.3 Pd–Sn (2.76 to 2.82 Å), 4.1 La–Au (3.09 to 3.26 Å), 4.1 Pd–Au (3.16 Å), 2.1 Au–Sn (2.95 Å) and 2.1 Pd–Pd (3.03 Å) bonds per nm², for the two new faces together.", "Another cut of this face gives 1.13 J/m², as the mean of its two sides."]}, "run_times": {"this_property": ["The learned potential PET-OMat, first guess at the structure, which DFT may not use (8 atoms): 9 s on 4 vCPUs (AMD EPYC).", "The learned potential PET-OMat, screening and relaxations of candidate slabs, 3 runs (at most 112 atoms): from 59 s (1 face) to 3.7 min (12 faces) on 16 vCPUs (AMD EPYC), summing to 5.8 min.", "r²SCAN relaxation in a fixed cell, 6 runs (cell with vacuum): from 16 s (16 atoms, 64 k-points, 5 steps) to 7.2 min (48 atoms, 16 k-points, 6 steps) on 16 vCPUs (Intel Xeon), summing to 20 min.", "r²SCAN single point, 11 runs: from 25 s (16 atoms, 144 k-points, cell with vacuum) to 4.3 min (48 atoms, 36 k-points, cell with vacuum) on 16 vCPUs (Intel Xeon), summing to 26 min.", "r²SCAN single point (8 atoms, 1,008 k-points): 34 s on 4 vCPUs (Intel Xeon).", "Together these used 14 vCPU-hours.", "These runs were for 6 cuts of its faces together."]}}